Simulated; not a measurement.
{"formula": "Zr5S4", "space_group": "I4/m", "property": "optical response and colour of a metal", "method": {"name": "r²SCAN", "program": "dft", "known_error": "In our tests on 21 metals, its reflectance near 633 nm missed the measured one by 4 percentage points in the median, but by 19 to 28 in copper, TiN and AuAl₂, and in an earlier test by 38 in VN."}, "notes": ["The spectrum is that of independent particles, without local fields or spin–orbit coupling. The free electrons' damping isn't calculated, but taken as 0.1 eV. The transitions between bands are smeared by 0.1 eV, and their lifetimes, which would smooth peaks and dips, are left out.", "A reflectance is a flat surface's at normal incidence, and the colour is that of its mirror reflection in daylight. They and ε are means over polarisations. The film is free-standing and has that mean ε, and the sunlight is AM1.5G. The sphere is far smaller than the wavelength, and a value for a range is a mean over photon energy.", "The lowest plasmon is taken as the first energy at which ε₁ rises through zero with an ε₂ under 2, or under 5 if that zero is sharp. The strongest peak of energy loss can lie far higher. Over 8 eV ε₁ often grazes zero, so the plasmon can be many eV wide, and another zero could have counted. Its energy hasn't been tested against measurement."], "structure": {"cell": {"a": 10.199, "c": 3.56}, "sites": [["Zr", "2a", 0, 0, 0], ["Zr", "8h", 0.2983, 0.3718, 0], ["S", "8h", 0.0617, 0.259, 0]], "relaxed_in": "r²SCAN", "starting_structure": "a calculated one from the Alexandria database"}, "values": {"unscreened_plasma_energy_of_free_electrons_eV": 2.39, "least_unscreened_plasma_energy_over_polarisations_eV": 2.32, "polarisation_of_plasmon_and_onset": "none, as they are those of the mean ε", "lowest_plasmon_eV": 19.66, "interband_onset_eV": null, "reflectance_percent": {"450 nm": 42, "550 nm": 44, "633 nm": 49, "650 nm": 50}, "permittivity_at_633_nm": {"ε1": -1.3, "ε2": 13}, "interband_ε2": {"0.5 eV": 54, "0.75 eV": 40, "1 eV": 27, "1.25 eV": 21, "1.5 eV": 22, "2 eV": 13, "3 eV": 8.8, "5 eV": 6.1}, "plasmonic_quality_−ε1/ε2_at_633_nm": 0.1, "colour_CIELAB": {"L*": 73, "a*": 2, "b*": 2, "C*": 3}, "sunlight_absorbed_by_an_opaque_piece_percent": 48, "daylight_through_a_10_nm_film_percent": 35, "width_of_hyperbolic_range_eV": 0.0, "absorption_of_a_small_sphere_in_water_um2_per_um3": {"400 to 700 nm": 21, "700 to 1350 nm": 6.7}, "mean_interband_ε2_from_800_to_2500_nm": 31}, "ground_state": {"method": "r²SCAN", "program": "dft", "energy_above_hull_meV_per_atom": 210, "magnetic_order": "none"}, "notes_on_the_results": {"notes": ["The free electrons' plasma energy is 2.39 eV (2.4 across c and 2.3 along c). The mean ε₁ first rises through zero at 1.20 eV, but with an ε₂ of 21 that is too damped to count as a plasmon. The lowest zero that is sharp, or has little loss, is the plasmon at 19.66 eV.", "The mean ε₂ of the transitions between bands is already over 1 at 0.3 eV, the lowest energy that is looked at, so no onset is given. A clear window, in which it stays under 1 just above the plasmon, is looked for only where the plasmon lies under 5 eV.", "At 633 nm, depending on the polarisation, it reflects 46% across c and 54% along c, a contrast of 8 points.", "The absorption of a small sphere of it in water has no strong, clear peak between 0.5 and 5 eV, but rises to 44 μm² per μm³ by 5 eV. The sphere's plasmon needs ε₁ near −3.5 and a small ε₂.", "From 2.18 eV to 3.70 eV, ε₁ is negative for one polarisation and positive for another, and that is the widest of several such stretches. But to count as hyperbolic it has to be larger in size than ε₂ in both, and no such range is 0.05 eV wide. Within that stretch it comes nearest at 2.88 eV, where ε is 2.4 + 8.9i across c and −3.9 + 8.8i along c."]}, "run_times": {"this_property": ["r²SCAN single point with independent-particle optics (9 atoms, 324 k-points, 162-point k-mesh for the optics, 122 bands, k·p interpolation between the k-points): 51 s on 4 vCPUs (AMD EPYC)."]}}